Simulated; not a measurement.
{"formula": "Y5Ir2In", "space_group": "I4/mcm", "property": "magnetic ground state among collinear orders", "method": {"name": "r²SCAN", "program": "dft", "known_error": "On metals with no moment on V to Ni or in an f shell in our tests, it told rightly whether a magnet has a net moment or is an antiferromagnet in 4 of 7, gave moments to 7 of 18 that have no magnetic order, and made weak magnets' moments several times too large. Its competing phases and elements may have used any of our builds. Put on one zero, their energies agreed within 0.13 meV per atom in nine of ten, but about one magnetic run in fifty ended in another state."}, "notes": ["The values with spin–orbit coupling rest on a further run, with no atom moved and the spins started along c. All the others leave it out.", "The polarisation is averaged over about 0.1 eV."], "caution": "Some of these results are doubtful; see the notes after them.", "values": {"magnetic_order": "ferromagnetic", "kind_of_order_is_decided_in_this_method": false, "net_moment_μB_per_formula_unit": 0.48, "magnetisation_T": 0.027, "spin_polarisation_at_fermi_level_percent": 11, "with_spin_orbit": {"net_spin_moment_μB_per_formula_unit": 0.42}, "without_it_on_the_same_k_points": {"net_spin_moment_μB_per_formula_unit": 0.41}, "list_of_orders": [{"order": "parallel spins", "energy_meV_per_magnetic_atom": 0}, {"order": "no moments", "energy_meV_per_magnetic_atom": 2.5}]}, "structure": {"cell": {"a": 7.781, "c": 13.573}, "sites": [["Y", "4c", 0, 0, 0], ["Y", "16l", 0.1586, 0.6586, 0.1332], ["Ir", "8h", 0.3589, 0.8589, 0], ["In", "4a", 0, 0, 0.25]], "relaxed_in": "r²SCAN", "starting_structure": "a calculated one from the Alexandria database"}, "ground_state": {"method": "r²SCAN", "program": "dft", "energy_above_hull_meV_per_atom": 9}, "notes_on_the_results": {"notes": ["By their coarse meshes of k-points, the list's energies can be several meV off.", "The magnetic order is undecided, since the lowest states are too close to rank with confidence. One of them has no moments, and the values are for another. The moment lies between the atoms. DFT often gives a metal weak moments that the real one lacks, so this one's may not be real.", "This is the lowest state found from eight collinear starts. The list's distances and energies, per Y or Ir atom, are from rougher runs with fewer k-points, on the structure relaxed from parallel spins. With the full k-points, and relaxed only where that promised a gain, the best other state lies 2.6 meV per Y or Ir atom higher."]}}